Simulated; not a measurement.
{"material": "amorphous SiO₂/largely crystalline HfO₂ with an oxide layer of 75% Ga and 25% La", "family": "dipole layers between amorphous silica and largely crystalline hafnia", "design": {"dopant": "Ga", "codopant": "La", "share": 25}, "added_cations_1e14_per_cm2": {"Ga": 5.44, "La": 1.81}, "method": "Learned potentials made this structure. NEP89 quenched the two films, and PET-MAD relaxed them, and then, with every mass set to 25 u, melted the middle of the stack at 5000 K, held it at 3200 K for 4.5 ps, cooled it to 1400 K in 9 ps and then to 100 K, and relaxed it. r²SCAN at 500 eV (PAW, Γ point, dipole correction) then relaxed it for up to 12 steps, towards 0.12 eV/Å. Atoms tagged 0 stayed where the potentials put them, and those tagged 2 moved as one body. The undoped stacks' and crystalline oxides' values were calculated beforehand in the DFT code, with the same PAW files. A threshold shift is the vacuum step of a blank, which is the same stack with a layer of HfO₂, less this stack's.", "check_against_measurements": "This method missed its check: for six elements, differences between mean shifts were 0.32 V off, where 0.25 was allowed and predicting no change gives 0.44. That supports a large change's direction, and not its size. The other quantities are unchecked. No measured shift was compared for Ga.", "limits": "There is no silicon channel, gate metal or fixed charge, and the layer was put at the interface by hand. The potentials have no explicit long-range electrostatics. PET-MAD's energies favour large dipoles more than r²SCAN's do, so it probably exaggerates differences between layers. The slab's free faces can set its gap. The melt's height is fixed by an assumed volume for each oxide, which the added thickness mostly repeats.", "note": "This is one small glass. Its step scatters from glass to glass by 0.6 to 1.2 V, depending on the layer, so only the mean of many is a prediction. A state's shares are as the DFT code divides it among the atoms, and another division would give other shares.", "zero_of_the_shifts": "The blank only adds HfO₂ to HfO₂, which should shift nothing, yet its vacuum step lies 0.26 ± 0.05 V from that of the stack with no layer, for an unknown cause. So the zero of these shifts is unsure by about that much, and those from the blank were mostly more negative than the measured ones. This layer's mean shift is negative from the blank and positive from the stack with no layer, so the calculation doesn't show which way it moves a threshold.", "threshold_shift_of_all_cells_V": {"mean": -0.151, "standard_error": 0.07, "cells": 128, "mean_from_the_stack_with_no_layer": 0.114}, "r2SCAN": {"vacuum_step_hafnia_less_silica_eV": -0.297, "slab_gap_eV": 3.483, "highest_filled_state_shares": {"O": 0.94, "Si": 0.0, "Hf": 0.06, "Ga": 0.0, "La": 0.0}, "lowest_empty_state_shares": {"O": 0.6, "Si": 0.05, "Hf": 0.09, "Ga": 0.23, "La": 0.03}, "threshold_shift_V": -1.311, "largest_force_left_eV_per_angstrom": 0.139, "dopants": {"Ga": {"effective_coordination_number": 3.78, "oxygen_bond_angstrom": 1.842, "share_of_its_oxygens_on_Si": 0.29, "share_of_its_oxygens_on_Hf": 0.47}, "La": {"effective_coordination_number": 5.31, "oxygen_bond_angstrom": 2.42, "share_of_its_oxygens_on_Si": 0.42, "share_of_its_oxygens_on_Hf": 0.33}}, "Si_O_Si_bridges": 45, "oxygens_on_one_Si": 6, "O_O_bonds": 0}, "structure_from_the_learned_potentials": {"cell_angstrom": [10.5, 10.5, 29.0], "elements": "O O O Si O Si O Si O O O Si Si O Si O Si O O Si O O O Si Si O O O Si Si O Si O Si O Si O Si O Si O O Si O Si O O O O Si O O O O O O O O O O Si O Si O Si O O O O O Si O Hf Hf O Hf O O O O O O Hf O Hf Hf O Hf O Hf O O O O O Hf Hf Hf O O Hf O Hf O O O O Hf Hf O O O Hf O O O Hf O O Hf O O O Hf O O O O O O Hf O Hf O O O Hf O O Hf O O Hf O O Ga O O O Ga Ga O La O O O O Ga La O O Ga Ga O", "tags": "11101001101000111110100100000011100101010110010010110101001111001000111022211212212212111122111211121212112121212212112221222121211121221212122111111111111111111111", "positions_angstrom": [[2.515, 5.816, 10.074], [3.497, 1.292, 11.765], [4.828, 0.202, 9.944], [3.048, 6.274, 8.603], [5.614, 5.669, 9.78], [3.704, 4.766, 6.138], [3.866, 1.414, 7.648], [3.699, 10.376, 11.019], [9.831, 6.489, 10.851], [5.513, 8.206, 5.523], [6.243, 5.036, 12.201], [8.765, 9.824, 6.456], [5.03, 0.634, 8.465], [2.208, 0.648, 5.699], [10.46, 7.93, 11.144], [4.485, 9.313, 11.955], [5.632, 7.159, 9.157], [7.201, 9.732, 12.228], [8.474, 1.599, 10.007], [8.962, 6.721, 6.647], [3.856, 6.462, 12.169], [8.94, 5.704, 7.926], [10.147, 10.12, 5.611], [2.34, 6.308, 11.622], [7.987, 1.631, 8.442], [7.657, 6.452, 5.676], [0.04, 3.918, 9.084], [5.44, 9.821, 7.573], [5.764, 9.775, 5.966], [8.961, 4.293, 8.723], [9.578, 8.493, 12.409], [6.014, 8.722, 11.79], [0.706, 1.249, 9.355], [3.611, 1.467, 6.048], [2.461, 5.691, 5.535], [5.244, 6.151, 12.938], [8.666, 0.412, 7.645], [8.997, 1.959, 11.503], [1.766, 6.825, 7.781], [1.033, 10.144, 9.307], [6.324, 6.992, 7.72], [7.837, 4.356, 10.027], [3.696, 2.841, 11.254], [6.371, 1.542, 8.515], [6.106, 6.777, 6.115], [9.422, 0.611, 12.28], [8.414, 3.063, 7.793], [5.112, 5.533, 5.712], [2.398, 9.934, 10.18], [1.471, 6.856, 6.172], [6.244, 8.187, 10.25], [10.478, 9.116, 9.997], [4.819, 0.511, 5.371], [3.586, 3.678, 12.609], [8.879, 8.308, 7.052], [5.16, 3.239, 10.582], [3.632, 4.993, 7.758], [3.628, 3.132, 5.725], [1.524, 7.714, 11.632], [10.45, 2.789, 11.318], [8.713, 9.777, 12.873], [6.132, 7.506, 12.848], [1.202, 9.896, 6.118], [1.726, 8.403, 5.638], [6.259, 4.476, 10.641], [1.096, 9.805, 7.722], [4.09, 7.516, 8.801], [7.354, 10.024, 5.639], [8.156, 2.975, 12.398], [2.41, 3.071, 10.236], [0.843, 2.756, 9.942], [10.402, 6.494, 5.905], [4.12, 9.43, 23.195], [9.377, 9.426, 23.207], [5.267, 0.678, 23.629], [2.956, 9.502, 19.406], [6.881, 2.375, 18.087], [0.34, 2.426, 21.81], [1.722, 4.128, 19.979], [5.592, 5.929, 21.81], [5.263, 4.18, 23.624], [4.969, 0.969, 16.032], [4.116, 5.927, 23.194], [8.123, 2.426, 21.624], [3.154, 1.58, 16.394], [1.458, 0.678, 22.092], [4.261, 4.278, 19.701], [0.473, 7.512, 18.14], [6.969, 4.173, 19.962], [8.209, 5.968, 19.508], [0.343, 9.427, 21.812], [8.118, 5.929, 21.623], [1.724, 7.596, 19.955], [6.907, 5.802, 17.961], [4.277, 2.583, 17.84], [1.453, 7.676, 22.088], [5.753, 4.119, 18.268], [3.116, 2.435, 19.566], [7.028, 7.672, 19.994], [2.827, 0.682, 23.568], [0.339, 0.696, 18.204], [0.02, 7.672, 23.622], [3.112, 5.987, 19.418], [5.262, 7.678, 23.626], [4.298, 0.711, 19.749], [6.975, 0.676, 19.956], [8.081, 0.678, 23.586], [5.536, 0.767, 18.052], [4.117, 2.427, 23.197], [1.682, 0.728, 19.897], [2.866, 5.924, 21.605], [4.928, 5.923, 14.504], [1.454, 4.176, 22.09], [2.872, 9.438, 21.607], [0.457, 3.215, 13.986], [5.598, 9.43, 21.815], [8.33, 2.356, 19.533], [9.479, 4.204, 19.844], [2.823, 4.179, 23.563], [9.375, 2.423, 23.207], [0.338, 5.924, 21.807], [9.217, 9.934, 17.559], [8.077, 7.678, 23.58], [6.708, 4.178, 22.106], [0.02, 4.174, 23.625], [1.768, 2.446, 17.983], [2.87, 2.425, 21.606], [9.478, 0.612, 19.711], [2.824, 7.68, 23.558], [9.41, 7.718, 19.313], [8.068, 9.461, 19.41], [10.268, 7.632, 16.178], [9.372, 5.924, 23.206], [1.055, 0.974, 15.986], [8.077, 4.177, 23.58], [8.127, 9.435, 21.624], [0.383, 4.106, 18.454], [0.024, 0.675, 23.627], [3.44, 10.444, 17.629], [6.712, 0.679, 22.109], [1.282, 9.33, 18.137], [5.597, 2.428, 21.816], [6.707, 7.679, 22.107], [7.671, 7.684, 16.045], [4.056, 7.753, 18.968], [10.316, 1.891, 15.031], [9.735, 2.484, 17.955], [1.474, 5.321, 12.632], [8.819, 9.928, 14.462], [8.878, 6.297, 16.137], [4.435, 4.612, 15.653], [6.528, 9.52, 17.993], [5.591, 7.566, 17.086], [3.028, 3.486, 15.292], [4.319, 5.452, 17.337], [8.582, 2.019, 15.373], [8.614, 5.027, 14.857], [2.119, 3.85, 13.652], [9.458, 4.914, 12.484], [6.077, 3.855, 16.051], [1.63, 5.819, 18.02], [8.96, 9.034, 15.993], [7.668, 3.507, 15.32], [9.565, 5.614, 17.743]]}, "structure_after_r2SCAN": {"cell_angstrom": [10.5, 10.5, 29.0], "elements": "O O O Si O Si O Si O O O Si Si O Si O Si O O Si O O O Si Si O O O Si Si O Si O Si O Si O Si O Si O O Si O Si O O O O Si O O O O O O O O O O Si O Si O Si O O O O O Si O Hf Hf O Hf O O O O O O Hf O Hf Hf O Hf O Hf O O O O O Hf Hf Hf O O Hf O Hf O O O O Hf Hf O O O Hf O O O Hf O O Hf O O O Hf O O O O O O Hf O Hf O O O Hf O O Hf O O Hf O O Ga O O O Ga Ga O La O O O O Ga La O O Ga Ga O", "tags": "11101001101000111110100100000011100101010110010010110101001111001000111022211212212212111122111211121212112121212212112221222121211121221212122111111111111111111111", "positions_angstrom": [[2.514, 5.778, 10.05], [3.512, 1.317, 11.784], [4.806, 0.215, 9.94], [3.048, 6.274, 8.603], [5.613, 5.649, 9.734], [3.704, 4.766, 6.138], [3.866, 1.414, 7.648], [3.688, 10.397, 11.03], [9.919, 6.422, 10.664], [5.513, 8.206, 5.523], [6.228, 5.0, 12.135], [8.765, 9.824, 6.456], [5.03, 0.634, 8.465], [2.208, 0.648, 5.699], [10.47, 7.876, 11.017], [4.471, 9.324, 11.95], [5.627, 7.153, 9.15], [7.178, 9.743, 12.159], [8.427, 1.601, 10.017], [8.962, 6.721, 6.647], [3.873, 6.508, 12.084], [8.94, 5.704, 7.926], [10.147, 10.12, 5.611], [2.348, 6.299, 11.587], [7.987, 1.631, 8.442], [7.657, 6.452, 5.676], [0.04, 3.918, 9.084], [5.44, 9.821, 7.573], [5.764, 9.775, 5.966], [8.961, 4.293, 8.723], [9.489, 8.369, 12.221], [5.992, 8.722, 11.771], [0.645, 1.243, 9.332], [3.611, 1.467, 6.048], [2.461, 5.691, 5.535], [5.243, 6.13, 12.851], [8.666, 0.412, 7.645], [8.967, 1.887, 11.516], [1.766, 6.825, 7.781], [1.027, 10.154, 9.297], [6.324, 6.992, 7.72], [7.843, 4.33, 10.028], [3.701, 2.845, 11.196], [6.371, 1.542, 8.515], [6.106, 6.777, 6.115], [9.441, 0.513, 12.183], [8.414, 3.063, 7.793], [5.112, 5.533, 5.712], [2.374, 9.982, 10.198], [1.471, 6.856, 6.172], [6.229, 8.183, 10.235], [10.479, 9.097, 9.925], [4.819, 0.511, 5.371], [3.602, 3.765, 12.486], [8.879, 8.308, 7.052], [5.162, 3.207, 10.5], [3.632, 4.993, 7.758], [3.628, 3.132, 5.725], [1.514, 7.696, 11.578], [10.387, 2.761, 11.306], [8.706, 9.679, 12.758], [6.126, 7.491, 12.808], [1.202, 9.896, 6.118], [1.726, 8.403, 5.638], [6.248, 4.453, 10.586], [1.096, 9.805, 7.722], [4.09, 7.516, 8.801], [7.354, 10.024, 5.639], [8.079, 2.855, 12.465], [2.378, 3.02, 10.212], [0.807, 2.736, 9.935], [10.402, 6.494, 5.905], [4.407, 9.004, 22.726], [9.664, 8.999, 22.738], [5.554, 0.251, 23.16], [3.248, 9.081, 18.942], [7.162, 1.963, 17.625], [0.628, 1.999, 21.341], [2.039, 3.728, 19.509], [5.879, 5.503, 21.34], [5.55, 3.754, 23.155], [5.205, 0.595, 15.519], [4.403, 5.5, 22.725], [8.41, 1.999, 21.155], [3.403, 1.175, 15.948], [1.745, 0.251, 21.623], [4.591, 3.827, 19.268], [0.74, 7.075, 17.68], [7.266, 3.792, 19.471], [8.522, 5.534, 19.066], [0.63, 9.001, 21.342], [8.405, 5.502, 21.154], [2.001, 7.161, 19.482], [7.316, 5.353, 17.37], [4.576, 2.183, 17.367], [1.74, 7.25, 21.619], [6.072, 3.697, 17.785], [3.449, 2.028, 19.118], [7.302, 7.218, 19.496], [3.114, 0.256, 23.098], [0.644, 0.231, 17.796], [0.307, 7.245, 23.153], [3.406, 5.542, 18.957], [5.549, 7.251, 23.156], [4.599, 0.296, 19.266], [7.27, 0.259, 19.489], [8.368, 0.251, 23.116], [5.82, 0.364, 17.54], [4.404, 2.0, 22.727], [1.976, 0.27, 19.448], [3.153, 5.497, 21.136], [4.913, 5.83, 14.395], [1.741, 3.749, 21.62], [3.158, 9.012, 21.138], [0.518, 3.134, 13.976], [5.885, 9.004, 21.346], [8.63, 1.926, 19.057], [9.797, 3.727, 19.402], [3.11, 3.752, 23.094], [9.662, 1.996, 22.737], [0.625, 5.498, 21.337], [9.506, 9.46, 17.209], [8.364, 7.252, 23.111], [6.995, 3.752, 21.637], [0.307, 3.748, 23.155], [2.078, 1.993, 17.575], [3.157, 1.999, 21.137], [9.776, 0.225, 19.286], [3.111, 7.253, 23.088], [9.708, 7.281, 18.899], [8.338, 9.033, 18.968], [10.38, 7.155, 15.782], [9.659, 5.497, 22.736], [1.27, 0.608, 15.586], [8.364, 3.75, 23.111], [8.414, 9.009, 21.155], [0.692, 3.67, 18.003], [0.311, 0.248, 23.158], [3.757, 10.011, 17.151], [6.999, 0.252, 21.64], [1.595, 8.884, 17.641], [5.884, 2.001, 21.347], [6.994, 7.252, 21.638], [7.804, 7.323, 15.61], [4.342, 7.344, 18.55], [10.453, 1.706, 14.993], [10.052, 2.043, 17.447], [1.507, 5.3, 12.593], [8.865, 9.713, 14.324], [8.844, 5.828, 15.933], [4.616, 4.273, 15.32], [6.804, 9.124, 17.527], [5.765, 7.218, 16.64], [3.172, 3.184, 15.052], [4.605, 5.068, 17.028], [8.698, 1.745, 15.054], [8.61, 4.769, 14.47], [2.145, 3.766, 13.586], [9.575, 4.945, 12.389], [6.244, 3.479, 15.477], [1.927, 5.396, 17.541], [9.155, 8.579, 15.65], [7.733, 3.104, 14.48], [9.882, 5.18, 17.359]]}, "run_times": ["melt and quench of 2 cells with the learned potential PET-MAD, 64 runs (164 atoms): 2,254 to 5,695 s each on 4 vCPUs (AMD EPYC, Intel Xeon).", "r²SCAN relaxation, 128 runs (164 atoms): 129 to 1,368 s each on 16 vCPUs (AMD EPYC, Intel Xeon).", "HSE06 single point, 4 runs (164 atoms): 398 to 776 s each on 16 vCPUs (AMD EPYC)."]}